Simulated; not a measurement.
{"formula": "CoMnAlO4", "space_group": "P4_122", "property": "band gap", "method": {"name": "HSE06, without phonons or spin–orbit coupling", "program": "dft", "known_error": "In our tests on 44 magnetic insulators of 3d metals, HSE06 missed the measured gap, mostly an edge of absorption, by 0.7 eV on average, and was usually too wide."}, "notes": ["Whether the gap is direct is judged in the zone of the magnetic cell, which is twice as large as the crystal's primitive cell and folds its bands.", "If this gap lies between the filled and the empty d levels of Co, HSE06 may overstate it, since in pyrite it sets such levels over 1 eV farther apart than GW does (Zhang and Jiang, 2021, Front. Chem. 9, 747972).", "Excitations within a partly filled d shell can absorb light far below this gap.", "The remaining notes are on the crystal's structure and ground state.", "r²SCAN+U can choose the wrong magnetic order, or give one to a crystal that really has none."], "structure": {"cell": {"a": 5.792, "c": 8.208}, "sites": [["Co", "4a", 0, 0.2539, 0], ["Mn", "4c", 0.2453, 0.2453, 0.375], ["Al", "4b", 0.5, 0.2532, 0], ["O", "8d", 0.0365, 0.2535, 0.7654], ["O", "8d", 0.254, 0.4727, 0.9829]], "relaxed_in": "r²SCAN+U (U = 2.3 eV on Co and 1.7 eV on Mn)", "starting_structure": "a calculated one from the Open Quantum Materials Database"}, "values": {"band_gap_eV": 3.19, "gap_type": "indirect", "least_direct_gap_eV": 3.28, "sizes_of_the_largest_moments_within_atomic_spheres_μB": {"Mn": 3.98}}, "ground_state": {"method": "r²SCAN+U", "program": "dft", "energy_above_hull_meV_per_atom": 68, "band_gap_eV": 2.12, "magnetic_order": "antiferromagnetic"}, "run_times": {"this_property": ["HSE06 single point with band energies (56 atoms, 18 k-points, bands at 7 k-points, spin-polarised): 3.7 min on 32 vCPUs (Intel Xeon)."]}}